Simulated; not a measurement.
{"formula": "Nb5Sn", "space_group": "Cmmm", "property": "relaxed structure and formation energy", "method": {"name": "r²SCAN", "program": "dft", "known_error": "On alloys and other crystals with few anions or none in our tests, it missed measured formation enthalpies by 0.05 eV per atom and volumes by 1.5% on average. Its competing phases and elements may have used one too. Put on one zero, their energies agreed within 0.13 meV per atom in nine of ten, but about one magnetic run in fifty ended in another state."}, "notes": ["A learned potential took the relaxation's first steps, and DFT finished it. No distortion of lower symmetry was looked for, except any that an order of spins or orbitals brings, so the crystal may be unstable against one.", "The values with spin–orbit coupling rest on a further run, with no atom moved. All the others leave it out.", "The hull is built from a list of measured and predicted phases of these elements, in the same method. Most of those were relaxed by a learned potential and then loosely by DFT, which in a few left the potential's cell as it was.", "In our tests the cohesive energies of 22 transition metals missed by 0.4 eV per atom on average, and a compound carries its elements' errors in proportion.", "The states at the Fermi level are averaged over about 0.1 eV.", "A label such as Nb1 counts that element's sites, in the structure's order.", "The formation energy is relative to bcc Nb and grey Sn.", "Our list of phases has no other structure of this formula, so none was compared.", "r²SCAN puts grey tin, the reference for Sn, about 0.1 eV per atom too far below white tin, the metal (against the real difference in Mehl et al., arXiv:2010.07168). So a metal's formation energy can be about 0.1 eV too high for each Sn atom, as our fit to measured intermetallics also finds, with a wide scatter. That changes its energy above the hull only where elemental Sn is a competing phase."], "values": {"formation_energy_eV_per_atom": -0.123, "energy_above_hull_meV_per_atom": 28, "cohesive_energy_eV_per_atom": 6.03, "band_gap_eV": 0.0, "states_at_fermi_level_per_eV_per_atom": 0.82, "unenhanced_sommerfeld_coefficient_mJ_per_K2_per_mol_of_atoms": 1.94, "density_g_per_cm3": 8.72, "volume_Å3_per_atom": 18.52, "magnetic_order": "none", "formation_energy_with_spin_orbit_eV_per_atom": -0.124, "band_gap_with_spin_orbit_eV": 0.0, "states_at_fermi_level_with_spin_orbit_per_eV_per_atom": 0.83, "dimensions_of_bonding": 3, "is_polar": false, "nearest_neighbours_Å": {"Nb–Nb": 2.83, "Nb–Sn": 2.89}, "neighbours": {"Nb1": "10 Nb (4 at 2.83, 4 at 3.35 and 2 at 3.48 Å) and 4 Sn at 2.89 Å", "Nb2": "12 Nb at 2.85 to 3.48 Å and 2 Sn at 2.98 Å", "Nb3": "12 Nb (8 at 2.83 to 2.90 and 4 at 3.37 to 3.48 Å) and 2 Sn at 3.21 Å", "Sn": "12 Nb (4 at 2.89, 4 at 2.98 and 4 at 3.21 Å)"}, "shortest_distances_of_other_pairs_Å": {"Sn–Sn": 3.48}, "lowest_mixture_of_other_formulas": [{"formula": "Nb3Sn", "space_group": "Pm-3n", "share_of_atoms": 0.667, "formation_energy_eV_per_atom": -0.226, "structure_is_from": "the Materials Project"}, {"formula": "Nb", "share_of_atoms": 0.333}], "energy_above_that_mixture_meV_per_atom": 28}, "structure": {"cell": {"a": 4.625, "b": 13.806, "c": 3.48}, "sites": [["Nb", "2a", 0, 0, 0], ["Nb", "4i", 0, 0.3248, 0], ["Nb", "4j", 0, 0.1614, 0.5], ["Sn", "2c", 0.5, 0, 0.5]], "relaxed_in": "r²SCAN", "before_relaxation": {"source": "a calculated one from the Alexandria database", "space_group": "Cmmm", "cell": {"a": 4.653, "b": 13.883, "c": 3.482}, "sites": [["Nb", "2a", 0, 0, 0], ["Nb", "4i", 0, 0.3242, 0], ["Nb", "4j", 0, 0.1619, 0.5], ["Sn", "2c", 0.5, 0, 0.5]]}}, "notes_on_the_results": {"notes": ["The relaxed crystal is itself among the listed phases, one from Alexandria.", "No lower state came from starting with parallel or opposed spins."]}, "run_times": {"relaxation_and_ground_state": ["The learned potential PET-MAD, first guess at the structure, which DFT may not use (6 atoms): 10 s on 4 vCPUs (Intel Xeon).", "r²SCAN single point, 18 runs: from 8 s (6 atoms, 270 k-points, light settings) to 24 s (12 atoms, 144 k-points, spin-polarised, light settings) on 4 vCPUs (AMD EPYC), summing to 4.0 min.", "r²SCAN relaxation (6 atoms, 336 k-points, 6 steps): 14 s on 4 vCPUs (AMD EPYC).", "r²SCAN relaxation (6 atoms, 756 k-points, 4 steps): 10 s on 16 vCPUs (AMD EPYC).", "r²SCAN single point with band energies (6 atoms, 384 k-points, bands at 334 k-points): 8 s on 16 vCPUs (AMD EPYC).", "r²SCAN single point with density of states (6 atoms, 243 k-points, 1,944-point k-mesh for the density of states): 13 s on 4 vCPUs (AMD EPYC).", "r²SCAN+SOC single point with density of states (6 atoms, 243 k-points, 1,944-point k-mesh for the density of states): 19 s on 16 vCPUs (AMD EPYC).", "Together these used 29 vCPU-minutes."]}}